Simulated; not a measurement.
{"material": "amorphous As₅₁Sb₉S₄₀", "family": "chalcogenide glasses", "design": {"Ge": 0, "As": 51, "Sb": 9, "Si": 0, "Ga": 0, "chalcogens": {"S": 100}}, "nominal_atomic_percent": {"As": 51, "Sb": 9, "S": 40.0}, "method": "One small cell of this glass, which a learned potential quenched from the melt. r²SCAN-D3 in the DFT code relaxed the atoms without spin, in a cell whose volume the potential had set, and HSE06 was run on the result. A gap lies between a cell's highest filled and lowest empty levels at Γ. The gap without tail states leaves about four orbitals per hundred atoms out of each band. The formation energy is from the elements' crystals, with no correction. The quench is many orders of magnitude faster than any real melt's, and the glass has no hydrogen or pores, so a deposited film may be denser or lighter. This composition may crystallise or unmix when it is really melted. In tests r²SCAN-D3 lowered the potential's resting cells by 20 to 75 meV/atom, so the potential's structures are approximate. No glass with Sb and without Ge was compared with measurements. In such selenides this potential has given Sb four Se at 2.72 Å, where measured Ge–Ga–Sb–Se glasses have three at 2.58 Å, so this network may be its artefact.", "check_against_measurements": "None of these values has been checked against measurements.", "atoms_in_the_cell": {"As": 41, "S": 32, "Sb": 7}, "shows_crystalline_order": false, "formation_energy_ev_per_atom": -0.014, "r2scan_gap_ev": 0.191, "r2scan_gap_without_tail_states_ev": 1.592, "hse06_gap_ev": 0.311, "hse06_gap_without_tail_states_ev": 2.049, "relaxation": {"converged": true, "steps": 15, "energy_change_ev": -1.405, "largest_force_left_ev_per_angstrom": 0.051}, "structure_from_the_learned_potential": {"cubic_cell_side_angstrom": 13.063, "positions_angstrom": {"As": [[10.917, 1.237, 4.705], [0.567, 3.199, 6.651], [7.737, 2.403, 0.098], [12.304, 1.953, 8.379], [0.324, 1.436, 4.863], [7.37, 8.24, 0.706], [1.774, 6.049, 8.539], [1.697, 12.454, 1.748], [3.78, 11.828, 0.594], [9.194, 8.875, 11.642], [5.278, 2.575, 12.731], [10.42, 6.756, 11.395], [8.963, 1.657, 9.432], [8.526, 7.956, 4.697], [12.355, 4.497, 0.365], [0.516, 7.191, 6.679], [2.805, 11.469, 11.258], [10.001, 5.472, 0.411], [8.498, 12.524, 10.514], [0.801, 9.801, 9.14], [11.167, 8.82, 1.099], [2.403, 8.023, 10.021], [9.275, 10.057, 3.4], [8.69, 3.441, 11.134], [12.708, 3.504, 10.328], [1.232, 0.734, 9.154], [1.468, 9.501, 6.759], [6.459, 10.724, 5.431], [4.804, 2.672, 5.818], [6.598, 1.888, 8.734], [2.063, 2.803, 10.3], [6.516, 4.071, 9.99], [5.473, 12.969, 2.293], [0.816, 13.034, 11.479], [7.711, 13.045, 12.822], [2.434, 11.54, 3.965], [3.328, 9.448, 1.197], [10.073, 3.203, 6.056], [12.478, 7.909, 12.199], [12.4, 4.358, 2.869], [0.982, 10.258, 0.828]], "S": [[4.304, 8.661, 8.969], [3.558, 9.648, 3.428], [10.627, 12.074, 11.105], [7.64, 10.215, 1.836], [3.608, 1.482, 7.341], [4.698, 1.968, 1.805], [11.94, 4.536, 6.004], [4.237, 12.914, 4.189], [7.276, 5.642, 8.705], [5.124, 4.825, 13.015], [12.818, 5.563, 9.458], [11.307, 1.453, 0.459], [11.919, 8.67, 8.948], [12.911, 9.247, 2.506], [7.237, 8.789, 6.372], [6.948, 2.552, 6.629], [5.956, 7.46, 2.417], [0.627, 6.314, 0.164], [4.421, 12.631, 10.232], [6.443, 11.957, 7.338], [8.069, 8.937, 9.691], [3.785, 4.867, 3.269], [9.013, 4.243, 4.395], [10.408, 6.937, 2.111], [1.527, 6.48, 4.83], [0.863, 2.705, 3.054], [5.83, 9.145, 12.423], [10.464, 7.742, 5.82], [4.107, 4.549, 6.873], [12.768, 10.607, 5.896], [8.451, 11.635, 4.807], [1.924, 1.777, 12.307]], "Sb": [[10.732, 9.848, 7.086], [4.034, 12.112, 7.799], [10.205, 2.777, 2.633], [3.996, 6.36, 5.178], [6.011, 4.999, 2.258], [10.26, 12.371, 0.475], [6.101, 7.574, 10.389]]}}, "structure_relaxed_by_dft": {"cubic_cell_side_angstrom": 13.063, "positions_angstrom": {"As": [[10.801, 1.211, 4.313], [0.491, 2.928, 6.455], [7.803, 2.175, 12.98], [12.374, 1.569, 8.198], [0.189, 1.424, 4.483], [7.088, 8.499, 0.763], [1.651, 5.906, 8.614], [1.666, 12.518, 1.954], [3.63, 11.6, 0.74], [8.986, 9.08, 11.744], [5.371, 2.72, 12.622], [10.254, 7.009, 11.375], [9.141, 2.072, 9.292], [8.516, 7.936, 4.818], [12.312, 4.699, 0.298], [0.63, 7.119, 6.667], [2.948, 11.468, 11.411], [9.963, 5.582, 0.34], [8.901, 12.82, 9.997], [1.003, 9.691, 9.182], [10.967, 8.99, 1.294], [2.354, 7.776, 10.114], [9.063, 10.119, 3.588], [8.63, 3.601, 11.172], [12.718, 3.206, 10.104], [1.342, 0.514, 9.183], [1.724, 9.36, 6.863], [6.318, 10.583, 5.715], [4.824, 2.535, 5.873], [6.717, 1.973, 8.828], [2.094, 2.69, 10.09], [6.5, 4.223, 9.935], [5.508, 13.003, 1.784], [0.949, 13.029, 11.63], [7.815, 12.925, 12.228], [2.68, 11.741, 4.062], [3.063, 9.27, 1.383], [9.99, 3.006, 5.904], [12.181, 8.205, 12.279], [12.326, 4.54, 2.815], [0.798, 10.361, 1.058]], "S": [[4.209, 8.262, 8.853], [3.198, 9.58, 3.597], [10.963, 12.268, 10.775], [7.521, 10.407, 1.926], [3.487, 1.259, 7.243], [4.576, 1.95, 1.564], [11.844, 4.306, 6.075], [4.665, 12.841, 3.883], [7.395, 5.861, 8.742], [5.3, 4.9, 0.076], [12.675, 5.363, 9.461], [11.348, 1.468, 0.574], [12.036, 8.697, 8.943], [12.76, 9.269, 2.66], [7.305, 8.708, 6.542], [6.934, 2.235, 6.629], [5.877, 7.482, 2.637], [0.442, 6.626, 0.057], [4.523, 12.75, 10.454], [6.369, 11.747, 7.647], [7.85, 9.18, 9.846], [4.204, 4.609, 3.499], [8.852, 4.188, 4.424], [10.056, 7.05, 2.071], [1.77, 6.26, 4.936], [0.78, 2.858, 2.866], [5.582, 9.441, 12.568], [10.612, 7.916, 5.735], [4.204, 4.347, 7.085], [0.072, 10.707, 6.119], [8.223, 11.62, 4.996], [1.995, 1.879, 12.223]], "Sb": [[10.973, 9.941, 7.086], [3.986, 12.053, 8.099], [10.155, 2.987, 2.44], [4.186, 6.17, 5.379], [6.303, 5.123, 2.344], [10.356, 12.402, 0.122], [6.126, 7.461, 10.316]]}}, "run_times": ["a learned potential's quench at 0.5 K/ps in LAMMPS, 4 melts to a run, 4 runs (400 atoms): 4,849 to 6,489 s each on 4 vCPUs (AMD EPYC, Intel Xeon).", "a learned potential's quench of 6 small cells in LAMMPS (80 atoms): 263 s on 4 vCPUs (AMD EPYC).", "r²SCAN-D3 relaxation, 6 runs (80 atoms): 109 to 241 s each on 16 vCPUs (AMD EPYC, Intel Xeon).", "r²SCAN-D3 single point, 6 runs (80 atoms): 8 to 30 s each on 16 vCPUs (AMD EPYC, Intel Xeon).", "HSE06 single point, 6 runs (80 atoms): 31 to 99 s each on 16 vCPUs (Intel Xeon)."]}